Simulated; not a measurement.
{"formula": "Zr3CuS", "space_group": "Cmcm", "property": "electric field gradients and quadrupole couplings", "method": {"name": "r²SCAN", "program": "dft", "known_error": "In our tests on 74 crystals, 83 quadrupole couplings of various elements lay typically 10% from the measured ones, and within 25% four times in five, though small ones can be far off."}, "notes": ["The gradients are for atoms at rest. Vzz is the tensor's principal value of largest size. A coupling is the size of eQVzz/h, for the isotope's tabulated quadrupole moment Q (Stone, IAEA, INDC(NDS)-0833, 2021). A site's number counts its element's sites in the structure's order."], "caution": "Some of these results are doubtful; see the notes after them.", "values": {"sites": {"Zr1": {"Vzz_1e21_V_per_m2": 4.82, "asymmetry": 0.38, "isotope": "91Zr", "quadrupole_coupling_size_MHz": 20.5, "highest_NQR_line_MHz": 5.99}, "Zr2": {"Vzz_1e21_V_per_m2": -2.46, "asymmetry": 0.26, "isotope": "91Zr", "quadrupole_coupling_size_MHz": 10.5, "highest_NQR_line_MHz": 3.1}, "Cu": {"Vzz_1e21_V_per_m2": -3.75, "asymmetry": 0.17, "Vzz_axis": "along c", "isotope": "63Cu", "quadrupole_coupling_size_MHz": 19.9, "highest_NQR_line_MHz": 10.0}, "S": {"Vzz_1e21_V_per_m2": -0.89, "asymmetry": 0.48, "isotope": "33S", "quadrupole_coupling_size_MHz": 1.5, "highest_NQR_line_MHz": 0.778}}}, "structure": {"cell": {"a": 3.59, "b": 11.437, "c": 9.356}, "sites": [["Zr", "4c", 0, 0.0739, 0.25], ["Zr", "8f", 0, 0.3554, 0.0683], ["Cu", "4c", 0, 0.7498, 0.25], ["S", "4a", 0, 0, 0]], "relaxed_in": "r²SCAN", "starting_structure": "a calculated one from the Open Quantum Materials Database"}, "ground_state": {"method": "r²SCAN", "program": "dft", "energy_above_hull_meV_per_atom": 18, "magnetic_order": "none"}, "notes_on_the_results": {"notes": ["By Löwdin's projections, Cu's d orbitals hold 9.61 electrons, and dxy + dx²−y² − (dxz + dyz)/2 − dz² is −0.01, with z along the axis of Vzz. These counts move charge from anions to cations, so they compare only between sites with like neighbours, and to about 0.03 electron. A positive imbalance makes Vzz more positive, but uneven p orbitals, which aren't counted, often outweigh it.", "At Zr1, Zr2 and S, a coarser mesh of k-points may change the gradient by up to a quarter, or by 0.04 × 10²¹ V/m² where it is small."]}, "run_times": {"this_property": ["r²SCAN single point with electric field gradients, 2 runs (10 atoms): 14 s (960 k-points) and 32 s (2,304 k-points) on 16 vCPUs (AMD EPYC).", "r²SCAN single point (10 atoms, 450 k-points): 35 s on 4 vCPUs (AMD EPYC).", "Together these used 15 vCPU-minutes."]}}